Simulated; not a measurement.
{"formula": "CaPd3Ti4O12", "space_group": "Im-3", "property": "relaxed structure and formation energy", "method": {"name": "r²SCAN", "program": "dft", "known_error": "On oxides and halides in our tests, it missed measured formation enthalpies by 0.07 eV per atom and volumes by 1% on average. Its competing phases and elements may have used any of our builds. Put on one zero, their energies agreed within 0.13 meV per atom in nine of ten, but about one magnetic run in fifty ended in another state."}, "notes": ["A learned potential took the relaxation's first steps, and DFT finished it. No distortion of lower symmetry was looked for, except any that an order of spins or orbitals brings, so the crystal may be unstable against one.", "The hull is built from a list of measured and predicted phases of these elements, in the same method. Most of those were relaxed by a learned potential and then loosely by DFT, which in a few left the potential's cell as it was.", "In our tests the cohesive energies of 22 transition metals missed by 0.4 eV per atom on average, and a compound carries its elements' errors in proportion.", "The measured crystal that matches it was made under high pressure, and may be only metastable at normal pressure.", "Our list of phases has no other structure of this formula, so none was compared."], "caution": "Some of these results are doubtful; see the notes after them.", "structure": {"cell": {"a": 7.494}, "sites": [["Ca", "2a", 0, 0, 0], ["Pd", "6b", 0, 0.5, 0.5], ["Ti", "8c", 0.25, 0.25, 0.25], ["O", "24g", 0, 0.179, 0.2947]], "relaxed_in": "r²SCAN", "before_relaxation": {"source": "a measured one from the Crystallography Open Database", "space_group": "Im-3", "cell": {"a": 7.498}, "sites": [["Ca", "2a", 0, 0, 0], ["Pd", "6b", 0, 0.5, 0.5], ["Ti", "8c", 0.25, 0.25, 0.25], ["O", "24g", 0, 0.1859, 0.2961]]}}, "values": {"formation_energy_eV_per_atom": -2.458, "energy_above_hull_meV_per_atom": 80, "cohesive_energy_eV_per_atom": 5.82, "band_gap_eV": 0.78, "gap_is_direct": true, "least_direct_gap_eV": 0.78, "density_g_per_cm3": 5.86, "volume_Å3_per_atom": 10.52, "magnetic_order": "none", "dimensions_of_bonding": 3, "is_polar": false, "nearest_neighbours_Å": {"Ti–O": 1.98, "Pd–O": 2.04, "Ca–O": 2.58}, "neighbours": {"Ca": "12 O at 2.58 Å [CaO₁₂ icosahedron]", "Pd": "8 O (4 at 2.04 and 4 at 2.86 Å) [PdO₄ square, angles 82 to 98°; 4 more O at 3.27 Å]", "Ti": "6 O at 1.98 Å [TiO₆ octahedron]", "O": "2 Ti at 1.98 Å, 2 Pd at 2.04 and 2.86 Å and 1 Ca at 2.58 Å"}, "shortest_distances_of_other_pairs_Å": {"Ca–Ti": 3.25, "Pd–Ti": 3.25, "Ca–Pd": 3.75, "Pd–Pd": 3.75, "Ti–Ti": 3.75}, "lowest_mixture_of_other_formulas": [{"formula": "CaTi2O5", "space_group": "Pbam", "share_of_atoms": 0.4, "formation_energy_eV_per_atom": -3.408, "structure_is_by_analogy": true}, {"formula": "PdO", "space_group": "P4_2/mmc", "share_of_atoms": 0.3, "formation_energy_eV_per_atom": -0.586, "structure_is_from": "the Materials Project"}, {"formula": "TiO2", "space_group": "I4_1/amd", "share_of_atoms": 0.3, "formation_energy_eV_per_atom": -3.326, "structure_is_from": "the Materials Project"}], "energy_above_that_mixture_meV_per_atom": 80}, "measured": ["Measured at 300 K: a = 7.498 Å (Shiro et al., Inorganic Chemistry, 2013; COD 4333753). That crystal was made under high pressure. The relaxed volume is 0.2% smaller. In the measured cell, the relaxed fractional coordinates put every atom within 0.06 Å of its measured place.", "Measured: volume 10.54 Å³/atom (300 K, diffraction)."], "notes_on_the_results": {"notes": ["Through its 12 O, Ca shares faces with 8 Ti, edges with 6 Pd, and corners with 12 Pd. Through its 8 O, Pd shares edges with 2 Ca, 4 Pd and 8 Ti, and corners with 4 Ca. Through its 6 O, Ti shares faces with 2 Ca, edges with 6 Pd, and corners with 6 Ti (Ti–O–Ti 143°).", "The formation energy is relative to fcc Ca, fcc Pd (ferromagnetic in r²SCAN, unlike the real metal; the moments lower that metal by about 10 meV per Pd atom), ω-Ti (lower in r²SCAN than its usual form) and O₂ molecules.", "The TiO₂ in the mixture lies 14 meV per atom below its usual form, which is in space group P4_2/mnm (COD 9001681).", "The relaxed crystal is itself among the listed phases, one from the Materials Project, and the Materials Project or the COD lists a sample in its space group.", "No moments survive from a start with parallel spins.", "The band gap is direct, at Γ.", "In our tests on compounds of Rh, Ir, Pd, Pt or Au with oxygen or a halogen, so narrow a gap in r²SCAN was typically 45 to 65% narrower than HSE06's, which may itself be too wide."]}, "run_times": {"relaxation_and_ground_state": ["r²SCAN single point, 2 runs (20 atoms): 10 s (6×6×6 k-mesh) and 11 s (4×4×4 k-mesh, spin-polarised) on 4 vCPUs.", "r²SCAN relaxation (20 atoms, 5×5×5 k-mesh, 4 steps): 5 s on 16 vCPUs (AMD EPYC).", "r²SCAN single point with band energies (20 atoms, 5×5×5 k-mesh, bands at 43 k-points): 6 s on 16 vCPUs (AMD EPYC).", "r²SCAN single point with band energies (20 atoms, 5×5×5 k-mesh, bands at 2 k-points): 9 s on 4 vCPUs (AMD EPYC).", "Together these used 4.9 vCPU-minutes."]}}